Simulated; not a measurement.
{"material": "amorphous Al₀.₈Ti₀.₂O₁.₆ on Si₃Ge", "family": "amorphous insulators on silicon, germanium and other cubic channels", "design": {"channel": "Si3Ge", "host": "Al", "guest": "Ti", "share": 0.2, "nitrogen": 0}, "what": "one cell of amorphous Al₀.₈Ti₀.₂O₁.₆", "formula": "Al36Ti9O72", "method": "Quenched from the melt with the learned potential PET-MAD, which also gave the vibrations, and relaxed with its cell in r²SCAN (our DFT code). The gap with vibrations is from one snapshot, so its difference from the gap at rest is noisy. A gap is at Γ. It passes over one filled level for every 20 anions, and up to as many empty ones that are spread over fewer than ten atoms. Our DFT code is version 0.2.0, and VASP is version 6.6.1, in our patched build r10. PET-MAD gives forces in two ways, as the gradient of its energy and by a quicker direct prediction, which needn't agree with it. This cell was quenched with the gradient, and the glasses in the method's own check against measurements with the direct forces. The optical permittivity is from r²SCAN in VASP.", "check_against_measurements": {"summary": "This method failed its check, against internal photoemission from one group on 12 channels and photoemission from seven groups on silicon. Between channels, a change in the insulator's conduction edge over the channel's valence edge was 0.68 eV off (root mean square), where 0.5 was allowed and predicting no change gives 0.70. A change of insulator was 0.69 eV off for electrons, against 0.64, and 0.87 for holes, against 0.92. Without silica, both were about twice as far off as predicting no change. Against internal photoemission, the conduction edges of insulators other than silica lay 0.5 eV too low on silicon, on average, and 0.5 eV too high on germanium. Barriers for holes were 0.7 eV too high on average, and Al₂O₃'s and HfO₂'s on silicon 0.9 to 2.3 eV too high. Nine of the alloy channels weren't compared, SiGe among them. The channel's gap, which the barrier for electrons subtracts, is unchecked, as are the density, the permittivity and the bonds.", "properties": {}}, "caveats": ["By our own rule, a cell is partly crystallised if its cations' strongest Bragg peak is over half a perfect crystal's. Glassy ones have 0.15 to 0.4 of it, and some lie between.", "The hybrid's gaps of these glasses can miss those of real films by about 2 eV either way. Silica's is 9.9 eV against a measured 8.9 (Afanas'ev and Stesmans, 2000)."], "quench_ps": 13.8, "partly_crystallised": false, "density_g_cm3": 3.059, "optical_permittivity_zz": 3.031, "gap_ev": {"r2scan": 4.071, "hse06": 5.415, "dielectric_dependent_pbe0": 7.04, "dielectric_dependent_pbe0_with_vibrations": 6.978}, "cations": {"Al": {"anions_around": 4.444, "median_bond_angstrom": 1.805}, "Ti": {"anions_around": 4.889, "median_bond_angstrom": 1.893}}, "largest_force_left_ev_angstrom": 0.026, "structure_from_learned_potential": {"lattice_angstrom": [[11.181, 0.0, 0.0], [0.0, 11.181, 0.0], [0.0, 0.0, 11.181]], "sites_fractional": [["Al", 0.4191, 0.1865, 0.5315], ["O", 0.8194, 0.2966, 0.0019], ["Al", 0.9727, 0.3155, 0.6644], ["O", 0.5071, 0.9859, 0.7728], ["O", 0.5508, 0.6027, 0.5182], ["O", 0.5905, 0.401, 0.6654], ["O", 0.834, 0.9159, 0.1886], ["Al", 0.691, 0.3787, 0.949], ["O", 0.303, 0.0106, 0.6233], ["Al", 0.4004, 0.6431, 0.0885], ["O", 0.7469, 0.683, 0.6546], ["O", 0.2292, 0.3413, 0.3392], ["O", 0.5082, 0.7381, 0.3078], ["O", 0.9311, 0.5126, 0.1021], ["Al", 0.0987, 0.1845, 0.1368], ["O", 0.4558, 0.2346, 0.162], ["O", 0.6786, 0.5271, 0.8908], ["O", 0.5862, 0.4809, 0.3115], ["O", 0.4493, 0.1996, 0.6947], ["O", 0.8747, 0.8566, 0.7516], ["O", 0.4054, 0.596, 0.9378], ["O", 0.9337, 0.5861, 0.8626], ["O", 0.0163, 0.9367, 0.3754], ["O", 0.4092, 0.0916, 0.9392], ["O", 0.6124, 0.1836, 0.3182], ["Al", 0.0356, 0.5548, 0.9802], ["Ti", 0.6115, 0.3358, 0.2276], ["O", 0.1246, 0.7118, 0.7568], ["Al", 0.1884, 0.8008, 0.0663], ["Al", 0.9259, 0.5864, 0.2455], ["Ti", 0.0768, 0.8439, 0.8365], ["O", 0.7642, 0.6636, 0.2405], ["Al", 0.2924, 0.8844, 0.5226], ["O", 0.2588, 0.2421, 0.5562], ["O", 0.155, 0.8004, 0.5205], ["O", 0.6179, 0.2871, 0.8462], ["Al", 0.001, 0.7853, 0.4338], ["Al", 0.8277, 0.8007, 0.2871], ["O", 0.1684, 0.5298, 0.5514], ["O", 0.8838, 0.9799, 0.5728], ["O", 0.9788, 0.3646, 0.5124], ["Al", 0.889, 0.3606, 0.1324], ["Al", 0.6149, 0.6252, 0.2409], ["O", 0.5368, 0.6873, 0.7707], ["Al", 0.8546, 0.3363, 0.3978], ["O", 0.4712, 0.9834, 0.194], ["O", 0.2909, 0.8994, 0.3566], ["O", 0.0901, 0.5406, 0.3115], ["Al", 0.8061, 0.893, 0.8963], ["O", 0.1166, 0.3645, 0.7201], ["Al", 0.4363, 0.6717, 0.4344], ["O", 0.1189, 0.0965, 0.4823], ["O", 0.9742, 0.7304, 0.2856], ["Al", 0.9312, 0.0244, 0.7163], ["Al", 0.6012, 0.0324, 0.6527], ["Al", 0.4084, 0.8555, 0.2503], ["Al", 0.5678, 0.669, 0.931], ["Al", 0.7044, 0.2934, 0.7075], ["Al", 0.3734, 0.0808, 0.7743], ["O", 0.5501, 0.0879, 0.5128], ["O", 0.8513, 0.1682, 0.4195], ["Al", 0.3767, 0.2169, 0.0281], ["Al", 0.0195, 0.5112, 0.4566], ["Al", 0.4735, 0.1196, 0.2709], ["O", 0.2167, 0.2203, 0.0354], ["O", 0.0199, 0.305, 0.1848], ["O", 0.9797, 0.0943, 0.0728], ["O", 0.3329, 0.5772, 0.375], ["O", 0.1112, 0.902, 0.1594], ["O", 0.4922, 0.8118, 0.9677], ["O", 0.6138, 0.3897, 0.0822], ["O", 0.8558, 0.0605, 0.8502], ["O", 0.3661, 0.1354, 0.3867], ["O", 0.5569, 0.6359, 0.0977], ["O", 0.1995, 0.8775, 0.93], ["O", 0.0008, 0.1612, 0.6607], ["O", 0.7126, 0.3333, 0.4799], ["Al", 0.8072, 0.8364, 0.6012], ["O", 0.781, 0.3319, 0.2445], ["Ti", 0.2395, 0.4867, 0.2817], ["Ti", 0.5786, 0.434, 0.5021], ["Ti", 0.1641, 0.2846, 0.8767], ["O", 0.8322, 0.8052, 0.4458], ["O", 0.9879, 0.6529, 0.5293], ["Ti", 0.5796, 0.7307, 0.6342], ["Ti", 0.5274, 0.9614, 0.9476], ["O", 0.4147, 0.7847, 0.5425], ["O", 0.8407, 0.3581, 0.732], ["O", 0.9504, 0.8681, 0.966], ["O", 0.4598, 0.3377, 0.4815], ["O", 0.6554, 0.8869, 0.6181], ["O", 0.3572, 0.433, 0.7149], ["O", 0.0839, 0.9698, 0.7288], ["O", 0.7115, 0.1501, 0.6411], ["O", 0.0189, 0.247, 0.8954], ["Al", 0.312, 0.4759, 0.9675], ["Al", 0.6888, 0.1692, 0.4646], ["O", 0.2296, 0.1569, 0.7847], ["O", 0.3825, 0.3387, 0.9205], ["Ti", 0.7893, 0.6264, 0.8136], ["O", 0.3177, 0.5087, 0.1282], ["Al", 0.9616, 0.0615, 0.4638], ["O", 0.158, 0.451, 0.9402], ["Al", 0.8994, 0.1659, 0.9542], ["Al", 0.1521, 0.9625, 0.2994], ["Al", 0.9619, 0.9387, 0.1075], ["Al", 0.4764, 0.3387, 0.7732], ["O", 0.6821, 0.9733, 0.9605], ["O", 0.3238, 0.7685, 0.1458], ["O", 0.1651, 0.1142, 0.2601], ["O", 0.1174, 0.6699, 0.0369], ["Al", 0.1592, 0.0999, 0.6449], ["Ti", 0.2412, 0.3972, 0.6182], ["O", 0.8847, 0.4915, 0.3654], ["Al", 0.2177, 0.1944, 0.3942], ["Al", 0.123, 0.6725, 0.6095], ["O", 0.7277, 0.7457, 0.9076]]}, "structure_after_r2scan": {"lattice_angstrom": [[11.044, 0.081, 0.112], [0.081, 11.202, 0.01], [0.112, 0.01, 11.208]], "sites_fractional": [["Al", 0.4172, 0.1825, 0.5341], ["O", 0.8163, 0.2977, 0.0049], ["Al", 0.9734, 0.3154, 0.6627], ["O", 0.5091, 0.9862, 0.7763], ["O", 0.5512, 0.6017, 0.5205], ["O", 0.5894, 0.3993, 0.6663], ["O", 0.8336, 0.916, 0.1875], ["Al", 0.6863, 0.379, 0.9505], ["O", 0.3065, 0.0116, 0.6211], ["Al", 0.3999, 0.6352, 0.0952], ["O", 0.7491, 0.6844, 0.6545], ["O", 0.2284, 0.3411, 0.3493], ["O", 0.5116, 0.739, 0.3088], ["O", 0.9335, 0.5123, 0.1025], ["Al", 0.0956, 0.1853, 0.139], ["O", 0.4513, 0.2338, 0.163], ["O", 0.6751, 0.5271, 0.8927], ["O", 0.5831, 0.4829, 0.3127], ["O", 0.4485, 0.1979, 0.6969], ["O", 0.8726, 0.8604, 0.7501], ["O", 0.405, 0.5963, 0.9427], ["O", 0.9334, 0.5851, 0.862], ["O", 0.0176, 0.9363, 0.3696], ["O", 0.406, 0.0927, 0.9421], ["O", 0.6125, 0.1832, 0.3166], ["Al", 0.0356, 0.5586, 0.979], ["Ti", 0.6082, 0.337, 0.23], ["O", 0.1254, 0.7118, 0.7533], ["Al", 0.1936, 0.8006, 0.0616], ["Al", 0.9276, 0.5865, 0.246], ["Ti", 0.0823, 0.8447, 0.8353], ["O", 0.7669, 0.6638, 0.2402], ["Al", 0.2919, 0.8868, 0.52], ["O", 0.2546, 0.236, 0.5606], ["O", 0.1546, 0.8011, 0.5175], ["O", 0.6169, 0.2868, 0.8478], ["Al", 0.0029, 0.7861, 0.4304], ["Al", 0.8281, 0.8014, 0.2862], ["O", 0.1678, 0.5285, 0.5497], ["O", 0.8874, 0.9796, 0.5715], ["O", 0.9792, 0.3631, 0.5105], ["Al", 0.8872, 0.3622, 0.132], ["Al", 0.6169, 0.6245, 0.2407], ["O", 0.537, 0.6874, 0.7718], ["Al", 0.8568, 0.336, 0.3939], ["O", 0.4744, 0.9823, 0.1908], ["O", 0.2931, 0.8996, 0.3538], ["O", 0.0914, 0.5402, 0.3115], ["Al", 0.8068, 0.8916, 0.8967], ["O", 0.1161, 0.3648, 0.7187], ["Al", 0.4382, 0.6723, 0.4353], ["O", 0.1191, 0.0929, 0.4813], ["O", 0.977, 0.7301, 0.2833], ["Al", 0.9309, 0.0244, 0.7154], ["Al", 0.602, 0.0335, 0.6538], ["Al", 0.4119, 0.8538, 0.2469], ["Al", 0.5665, 0.6697, 0.9323], ["Al", 0.705, 0.2925, 0.7092], ["Al", 0.373, 0.0799, 0.7789], ["O", 0.5528, 0.0881, 0.5136], ["O", 0.8531, 0.1678, 0.4155], ["Al", 0.3737, 0.2184, 0.03], ["Al", 0.0179, 0.5107, 0.4574], ["Al", 0.475, 0.1181, 0.2685], ["O", 0.2122, 0.2253, 0.0362], ["O", 0.0127, 0.302, 0.1955], ["O", 0.9786, 0.0958, 0.0731], ["O", 0.3354, 0.5796, 0.3736], ["O", 0.115, 0.9046, 0.1535], ["O", 0.4928, 0.8137, 0.9673], ["O", 0.6072, 0.3906, 0.0844], ["O", 0.856, 0.0623, 0.8508], ["O", 0.3683, 0.1342, 0.388], ["O", 0.5581, 0.6353, 0.099], ["O", 0.2079, 0.8764, 0.9247], ["O", 0.0016, 0.1619, 0.6631], ["O", 0.7108, 0.3322, 0.4768], ["Al", 0.8083, 0.8372, 0.6005], ["O", 0.7776, 0.3362, 0.2448], ["Ti", 0.2424, 0.4845, 0.2868], ["Ti", 0.5759, 0.4325, 0.5043], ["Ti", 0.162, 0.2868, 0.8749], ["O", 0.8316, 0.8078, 0.4441], ["O", 0.9873, 0.6545, 0.5272], ["Ti", 0.5801, 0.731, 0.6344], ["Ti", 0.5273, 0.9626, 0.9516], ["O", 0.4137, 0.7849, 0.5424], ["O", 0.8398, 0.3608, 0.7312], ["O", 0.953, 0.8692, 0.9643], ["O", 0.454, 0.3379, 0.4877], ["O", 0.6538, 0.8869, 0.6166], ["O", 0.354, 0.4321, 0.7158], ["O", 0.0863, 0.9693, 0.7279], ["O", 0.7127, 0.1506, 0.6414], ["O", 0.0156, 0.2505, 0.8971], ["Al", 0.3101, 0.4768, 0.9673], ["Al", 0.6896, 0.1689, 0.4623], ["O", 0.2272, 0.1552, 0.7873], ["O", 0.3812, 0.3388, 0.9206], ["Ti", 0.7877, 0.624, 0.8125], ["O", 0.3154, 0.5025, 0.1297], ["Al", 0.9626, 0.059, 0.4592], ["O", 0.1566, 0.4529, 0.9384], ["Al", 0.8969, 0.166, 0.9549], ["Al", 0.1552, 0.9622, 0.2935], ["Al", 0.9629, 0.9399, 0.1053], ["Al", 0.4742, 0.3367, 0.774], ["O", 0.6837, 0.9726, 0.9656], ["O", 0.326, 0.766, 0.1461], ["O", 0.1677, 0.1148, 0.2587], ["O", 0.1189, 0.673, 0.032], ["Al", 0.1609, 0.102, 0.6441], ["Ti", 0.2434, 0.3958, 0.6146], ["O", 0.8839, 0.4922, 0.3658], ["Al", 0.2174, 0.1914, 0.395], ["Al", 0.1232, 0.673, 0.6063], ["O", 0.7286, 0.7442, 0.9073]]}, "run_times": ["r²SCAN and HSE06 on the channel's crystal in our DFT code (8 atoms): 120 s on 16 vCPUs (Intel Xeon).", "melt and quench of the insulator on the channel with PET-MAD, 10 runs (234 atoms): 665 to 1,582 s each on 16 vCPUs (AMD EPYC, Intel Xeon).", "r²SCAN relaxation of the stack in our DFT code, 10 runs (234 atoms): 103 to 419 s each on 16 vCPUs (AMD EPYC, Intel Xeon).", "melt, quench and vibrations of the glass with PET-MAD, on its energy's gradient, 6 runs (117 atoms): 2,584 to 2,956 s each on 4 vCPUs (Intel Xeon).", "r²SCAN relaxation of the glass in our DFT code, 6 runs (117 atoms): 108 to 408 s each on 16 vCPUs (AMD EPYC, Intel Xeon).", "levels of the glass in our DFT code, once with HSE06 and twice with dielectric-dependent PBE0, 6 runs (117 atoms): 160 to 321 s each on 16 vCPUs (AMD EPYC, Intel Xeon)."]}